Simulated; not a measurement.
{"formula": "Cs2Ni3S4", "space_group": "Fmmm", "property": "effective masses", "method": {"name": "r²SCAN without spin–orbit coupling or phonons, as the bare bands' conductivity masses, averaged over each edge's carriers at 300 K", "program": "The DFT code and BoltzTraP2 26.3.1"}, "notes": ["A carrier's mass is the harmonic mean over directions.", "The distance to the next band is the least at one k-point, among the states within 0.1 eV of the edge.", "Values are capped at 50 mₑ. A heavier mass is only rough, and the interpolation's noise can make it far too light.", "Coordinates of k are in the reciprocal axes of the conventional cell.", "The remaining notes are on the crystal's structure and ground state.", "The gap in r²SCAN is typically 20 to 30% too narrow, by our tests."], "caution": "Some of these results are doubtful; see the notes after them.", "values": {"electron_mass_mₑ": 1.4, "electron_masses_by_direction_mₑ": {"along a": 0.81, "along b": 1.8, "along c": 3.5}, "electron_density_of_states_mass_mₑ": 3.9, "effective_density_of_conduction_states_at_300_K_per_cm3": 1.9e+20, "conduction_bottom_at": "near k = (0.38, 0.04, 1)", "distance_to_the_next_conduction_band_eV": 0.17, "hole_mass_mₑ": 3.0, "hole_masses_by_direction_mₑ": {"along a": 2.0, "along b": 2.1, "along c": "over 50"}, "hole_density_of_states_mass_mₑ": 6.9, "effective_density_of_valence_states_at_300_K_per_cm3": 4.6e+20, "valence_top_at": "near k = (0.69, 0.01, 0.04)", "distance_to_the_next_valence_band_eV": 0.03}, "structure": {"cell": {"a": 5.916, "b": 10.046, "c": 14.872}, "sites": [["Cs", "8i", 0, 0, 0.337], ["Ni", "4a", 0, 0, 0], ["Ni", "8e", 0.25, 0.25, 0], ["S", "16m", 0, 0.1676, 0.0953]], "relaxed_in": "r²SCAN", "starting_structure": "a calculated one from the Materials Project"}, "ground_state": {"method": "r²SCAN", "program": "dft", "energy_above_hull_meV_per_atom": 0, "magnetic_order": "none"}, "notes_on_the_results": {"notes": ["Holes, whose edge lies at a point near k = (0.69, 0.01, 0.04): 1.99 mₑ along a, 2.06 along b and 490 along c, with a harmonic mean of 3.03. Their density-of-states mass, with all bands and valleys, is 6.94 mₑ. At the edge's own wavevector, the next band lies 0.27 eV lower. Among the states within 0.1 eV of the edge, that vertical distance falls to about 0.03 eV.", "The gap of these bands, 1.15 eV, is well under HSE06's with spin–orbit coupling, 2.41, but HSE06 can overstate the gaps of such compounds, so either may be the nearer."], "on_the_method": {"known_error": "We have no test on bands as narrow as its holes', whose masses depend strongly on the functional, and whose real carriers often hop as small polarons."}}, "run_times": {"this_property": ["r²SCAN single point with band energies, 2 runs (9 atoms, 48 k-points): 7 s (bands at 2 k-points) and 9 s (bands at 48 k-points) on 4 vCPUs (AMD EPYC).", "r²SCAN single point with band energies, 4 runs (9 atoms, 48 k-points): from 11 s (bands at 273 k-points) to 15 s (bands at 320 k-points) on 16 vCPUs (AMD EPYC), summing to 50 s.", "BoltzTraP2, band interpolation and Boltzmann transport (9 atoms, 6 bands, 535 irreducible k-points): 5 s on 4 vCPUs (AMD EPYC).", "Together these used 15 vCPU-minutes."]}}